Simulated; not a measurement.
{"formula": "Sr3Cu2O4Br2", "space_group": "I4/mmm", "property": "one free layer's structure and bands, and the energy to peel it off the crystal", "method": {"name": "r²SCAN+rVV10, with HSE06 for the gap that is marked so", "program": "dft", "known_error": "Layers with moments or a Hubbard U are all but untested against measurement, and in our tests of r²SCAN+rVV10 on others its exfoliation energies lay within the wide scatter of measurements for three crystals and 35% under the one measurement for a fourth, the gaps of 11 monolayers were on average a fifth narrower than tunnelling spectra give on a substrate (which itself narrows them), and the ionisation energies of three dichalcogenides were within 0.15 eV of the usual values on a substrate, so that with the narrow gaps their affinities came out 0.4 to 0.6 eV too large, while wide-gap BN's ionisation energy was 1.5 eV too small. Those tests were all without HSE06."}, "notes": ["The gap is called direct or indirect in the zone of the layer's magnetic cell.", "The layer's values leave out spin–orbit coupling.", "The free layer keeps the order of spins that it has within the crystal, and no other was tried.", "The shortest contact between the crystal's layers is Br–Br.", "The layer was relaxed with about 14 Å of vacuum between its images, keeping its symmetry, and wasn't tested for distortions or unstable vibrations. Its cell is converged to about 0.3% by its stress, with any steps made between relaxations in fixed cells.", "The space group and the ground state are the bulk crystal's, as are the sizes of the errors in the later notes, though their warnings about the method hold for the layer too.", "The remaining notes are on the crystal's structure and ground state.", "Without a U, the gap in r²SCAN+rVV10 of a compound with moments on an open d shell can be several times too narrow.", "r²SCAN+rVV10 can choose the wrong magnetic order, or give one to a crystal that really has none."], "caution": "Some of these results are doubtful; see the notes after them.", "values": {"exfoliation_energy_meV_per_Å2": 19.7, "exfoliation_energy_meV_per_atom": 28, "layer_band_gap_eV": 0.37, "layer_gap_is_direct": false, "layer_least_direct_gap_eV": 1.2, "layer_valence_top_at": "X", "layer_conduction_bottom_at": "M", "layer_band_gap_hse06_eV": 2.46, "layer_ionisation_energy_eV": 6.04, "layer_electron_affinity_eV": 5.68, "layer_magnetic_order": "antiferromagnetic", "layer_thickness_between_outermost_nuclei_Å": 9.66, "layer_strain_when_freed_percent": -0.3, "layer_spacing_in_the_crystal_Å": 12.11, "shortest_contact_between_layers_Å": 3.78}, "structure": {"free_layer": {"layer_group_in_its_standard_setting": "p4/mmm", "cell": {"a": 5.552, "b": 5.552, "gamma": 90.0}, "columns": ["element", "x", "y", "height_Å", "moment_within_its_sphere_μB"], "atoms": [["Sr", 0.0, 0.0, -3.374, 0.0], ["Sr", 0.5, 0.5, -3.374, 0.0], ["Sr", 0.0, 0.0, 0.0, 0.0], ["Sr", 0.5, 0.5, 0.0, 0.0], ["Sr", 0.0, 0.0, 3.374, 0.0], ["Sr", 0.5, 0.5, 3.374, 0.0], ["Cu", 0.0, 0.5, -1.694, -0.48], ["Cu", 0.5, 0.0, -1.694, 0.48], ["Cu", 0.0, 0.5, 1.694, 0.48], ["Cu", 0.5, 0.0, 1.694, -0.48], ["O", 0.25, 0.25, -1.718, 0.0], ["O", 0.25, 0.75, -1.718, 0.0], ["O", 0.75, 0.25, -1.718, 0.0], ["O", 0.75, 0.75, -1.718, 0.0], ["O", 0.25, 0.25, 1.718, 0.0], ["O", 0.25, 0.75, 1.718, 0.0], ["O", 0.75, 0.25, 1.718, 0.0], ["O", 0.75, 0.75, 1.718, 0.0], ["Br", 0.0, 0.5, -4.832, 0.01], ["Br", 0.5, 0.0, -4.832, -0.01], ["Br", 0.0, 0.5, 4.832, -0.01], ["Br", 0.5, 0.0, 4.832, 0.01]], "relaxed_in": "r²SCAN+rVV10"}, "bulk_crystal": {"cell": {"a": 3.939, "c": 24.21}, "sites": [["Sr", "2a", 0, 0, 0], ["Sr", "4e", 0, 0, 0.1391], ["Cu", "4e", 0, 0, 0.4303], ["O", "8g", 0, 0.5, 0.0708], ["Br", "4e", 0, 0, 0.3026]], "relaxed_in": "r²SCAN+rVV10", "starting_structure": "a calculated one, made by putting other elements into a structure from the Materials Project or the Crystallography Open Database and relaxing it with the learned potential PET-OMat"}}, "ground_state": {"method": "r²SCAN+rVV10", "program": "dft", "energy_above_hull_meV_per_atom": 0, "magnetic_order": "antiferromagnetic"}, "notes_on_the_results": {"notes": ["Where the edges lie is less sure than the gap, since other valleys may come close.", "In HSE06, by the DFT code, at the same positions and without spin–orbit coupling, the layer's gap is 2.46 eV. The crystal's gap in HSE06 is 2.44 eV.", "The cell given is the layer's magnetic one, with 2 times the area of its chemical cell."]}, "run_times": {"this_property": ["r²SCAN+rVV10 single point, 4 runs (22 atoms, spin-polarised): from 16 s (36 k-points, cell with vacuum) to 27 s (108 k-points) on 16 vCPUs (AMD EPYC), summing to 80 s.", "r²SCAN+rVV10 relaxation in a fixed cell, 3 runs (22 atoms, 36 k-points, spin-polarised, cell with vacuum, 5 steps): 19 to 22 s each on 16 vCPUs (AMD EPYC), summing to 61 s.", "r²SCAN+rVV10 single point with band energies, 6 runs (22 atoms, 36 k-points, spin-polarised, cell with vacuum): from 18 s (bands at 10 k-points) to 42 s (bands at 42 k-points) on 16 vCPUs (AMD EPYC), summing to 2.7 min.", "HSE06 single point with band energies (22 atoms, 16 k-points, bands at 2 k-points, spin-polarised, cell with vacuum): 54 s on 32 vCPUs (Intel Xeon).", "HSE06 single point with band energies (22 atoms, 20 k-points, bands at 4 k-points, spin-polarised): 43 s on 16 vCPUs (AMD EPYC).", "Together these used 2.0 vCPU-hours."]}}